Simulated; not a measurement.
{"material": "amorphous Be₀.₉Ti₀.₁O₀.₉₄N₀.₁ on GaN", "family": "amorphous insulators on GaN and silicon carbide", "design": {"channel": "GaN", "host": "Be", "guest": "Ti", "share": 0.1, "nitrogen": 0.1}, "what": "band alignment of amorphous Be₀.₉Ti₀.₁O₀.₉₄N₀.₁ on GaN(0001)", "method": "The line-up is the mean of 10 stacks in r²SCAN, and the insulator's edges are the median of 6 vibrating cells in dielectric-dependent PBE0. All were quenched with the learned potential PET-MAD. The channel's edges are HSE06's, with spin–orbit coupling. The code is our DFT code, but for the channel's lattice and spin–orbit shift and the permittivity, which are VASP's. The interfaces are abrupt, with no interlayer. A stack has a gap if r²SCAN gives it over 0.3 eV at its one k-point. The others are averaged in, and the barriers are unsound if they are the majority. The optical permittivity is from r²SCAN in VASP.", "check_against_measurements": {"summary": "Barriers for holes were compared with 18 photoemission values from three groups, mostly of simple oxides on GaN. A change of insulator within one group's values was 0.63 eV off, against 1.03 eV for predicting no change, but among the metal oxides alone it was hardly better than predicting no change. Barriers for electrons failed the same check (1.6 eV off, no better than no change), and oxynitrides, the interface's own dipole and the other properties are unchecked.", "properties": {"barrier for holes": {"bar": "missed, with an error in a change of 0.63 eV, where 0.5 was allowed and predicting no change gives 1.03", "least_change_taken_as_resolved": "0.65 eV"}}, "failed": {"barrier for electrons": "an error in a change of 1.63 eV, against a bar of 0.50 and 1.60 for predicting no change"}}, "known_limit": "Against 12 measured cases on GaN and SiC, ten of this method's conduction edges were within about 0.8 eV, as often high as low. MgO's was about 3 eV too low, and that of an oxide of Al and Ti 1.5 eV too high. So a change in the barrier for electrons between insulators was no better than predicting none.", "caveats": ["By our own rule, a cell is partly crystallised if its cations' strongest Bragg peak is over half a perfect crystal's. Glassy ones have 0.15 to 0.4 of it, and some lie between.", "The hybrid's gaps of these glasses can miss those of real films by about 2 eV either way. Silica's is 9.9 eV against a measured 8.9 (Afanas'ev and Stesmans, 2000), and MgO's barriers on GaN are 2.3 eV for holes and 0.1 for electrons, against a measured 1.2 and 2.8 (Supardan and colleagues, 2019)."], "percent_of_stacks_with_a_gap": 100.0, "channel_gap_ev": 3.154, "values": {"electron_barrier_ev": 1.799, "hole_barrier_ev": 1.164, "insulator_gap_ev": 6.117, "density_g_cm3": 2.562, "optical_permittivity": 3.159}, "standard_errors_of_sampling": {"electron_barrier_ev": 0.136, "hole_barrier_ev": 0.123, "insulator_gap_ev": 0.148, "density_g_cm3": 0.043, "optical_permittivity": 0.044}, "partly_crystallised_but_counted_with_the_rest": {"stacks": "0 of 10", "cells_of_the_glass": "0 of 6"}, "definitions": "The barrier for holes is the channel's valence edge less the insulator's, and that for electrons is the insulator's conduction edge less the channel's. By our own rule, the glass's valence edge passes over one filled level for every 20 anions, which in oxides usually puts it 0.2 to 0.7 eV under the highest, and with nitrogen can put it further. Its conduction edge passes over up to as many empty levels that are spread over fewer than ten atoms.", "run_times": ["r²SCAN and HSE06 on the channel's crystal in our DFT code (4 atoms): 11 s on 16 vCPUs (Intel Xeon).", "melt, quench and vibrations of the glass with PET-MAD, 6 runs (145 atoms): 2,854 to 3,184 s each on 4 vCPUs (AMD EPYC).", "r²SCAN relaxation of the glass in our DFT code, 6 runs (145 atoms): 162 to 1,066 s each on 16 vCPUs (Intel Xeon).", "levels of the glass in our DFT code, once with HSE06 and twice with dielectric-dependent PBE0, 6 runs (145 atoms): 240 to 420 s each on 16 vCPUs (Intel Xeon).", "melt and quench of the insulator on the channel with PET-MAD, 10 runs (320 atoms): 1,504 to 1,924 s each on 16 vCPUs (AMD EPYC).", "r²SCAN relaxation of the stack in our DFT code, 10 runs (410 atoms): 298 to 1,055 s each on 16 vCPUs (Intel Xeon)."]}